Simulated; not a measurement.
{"formula": "Pa2CH2", "space_group": "P-3m1", "property": "relaxed structure and formation energy", "method": {"name": "r²SCAN", "program": "dft", "known_error": "On compounds of Pa to Cm in our tests, with or without rVV10, it missed over 50 measured formation enthalpies by 0.07 to 0.08 eV per atom and 147 volumes by 2.2% on average. Its competing phases and elements may have used any of our builds. Put on one zero, their energies agreed within 0.13 meV per atom in nine of ten, but about one magnetic run in fifty ended in another state."}, "notes": ["A learned potential took the relaxation's first steps, and DFT finished it. No distortion of lower symmetry was looked for, except any that an order of spins or orbitals brings, so the crystal may be unstable against one.", "The values with spin–orbit coupling rest on a further run, with no atom moved. All the others leave it out. With Pa to Cm we haven't tested the coupling's effect on the formation energy against measurement, and it can differ much between functionals and between programs.", "The hull is built from a list of measured and predicted phases of these elements, in the same method. Most of those were relaxed by a learned potential and then loosely by DFT, which in a few left the potential's cell as it was.", "In our tests the cohesive energies of Th to Cm missed by up to 1 eV per atom.", "The states at the Fermi level are averaged over about 0.1 eV.", "The formation energy leaves out zero-point energy, which matters with so much hydrogen.", "Our list of phases has no other structure of this formula, so none was compared.", "Few compounds of Pa have been made, so a missing competing phase is likelier than usual.", "Protactinium has no stable isotope, so this crystal is radioactive.", "DFT can miss strong correlation in the 5f bands of protactinium, so the real states at the Fermi level may be quite different."], "structure": {"cell": {"a": 3.575, "c": 6.189}, "sites": [["Pa", "2d", "1/3", "2/3", 0.2279], ["C", "1a", 0, 0, 0], ["H", "2d", "1/3", "2/3", 0.6064]], "relaxed_in": "r²SCAN", "before_relaxation": {"source": "a guess, made by putting other elements into another crystal's structure, and relaxing or resizing it with learned potentials", "space_group": "P-3m1", "cell": {"a": 3.551, "c": 6.21}, "sites": [["Pa", "2d", "1/3", "2/3", 0.2247], ["C", "1a", 0, 0, 0], ["H", "2d", "1/3", "2/3", 0.6021]]}}, "values": {"formation_energy_eV_per_atom": -0.505, "energy_above_hull_meV_per_atom": 0, "cohesive_energy_eV_per_atom": 5.51, "band_gap_eV": 0.0, "states_at_fermi_level_per_eV_per_atom": 0.51, "unenhanced_sommerfeld_coefficient_mJ_per_K2_per_mol_of_atoms": 1.2, "density_g_per_cm3": 11.54, "volume_Å3_per_atom": 13.7, "magnetic_order": "none", "formation_energy_with_spin_orbit_eV_per_atom": -0.537, "band_gap_with_spin_orbit_eV": 0.0, "states_at_fermi_level_with_spin_orbit_per_eV_per_atom": 0.53, "dimensions_of_bonding": 3, "is_polar": false, "nearest_neighbours_Å": {"Pa–H": 2.3, "Pa–C": 2.5}, "neighbours": {"Pa": "4 H (3 at 2.30 and 1 at 2.34 Å), 3 C at 2.50 Å and 9 Pa (3 at 3.50 and 6 at 3.57 Å)", "C": "6 Pa at 2.50 Å", "H": "4 Pa (3 at 2.30 and 1 at 2.34 Å)"}, "lowest_mixture_of_other_formulas": [{"formula": "PaH3", "space_group": "Pm-3n", "share_of_atoms": 0.48, "formation_energy_eV_per_atom": -0.413, "structure_is_from": "the Materials Project"}, {"formula": "Pa6C5H", "space_group": "C2/m", "share_of_atoms": 0.48, "formation_energy_eV_per_atom": -0.545, "structure_is_from": "Alexandria"}, {"formula": "Pa", "share_of_atoms": 0.04}], "energy_above_that_mixture_meV_per_atom": -46}, "notes_on_the_results": {"notes": ["Through its 3 C and 4 H, Pa shares edges with 12 Pa, and corners with 3 Pa.", "The formation energy is relative to tetragonal Pa, graphite and H₂ molecules.", "The relaxed crystal is itself among the listed phases, one built by analogy with a form of Th₂CH₂.", "No lower state came from starting with parallel or opposed spins."]}, "run_times": {"relaxation_and_ground_state": ["The learned potential PET-MAD, first guess at the structure, which DFT may not use (5 atoms): 10 s on 4 vCPUs (Intel Xeon).", "r²SCAN single point, 9 runs: from 8 s (5 atoms, 196 k-points, spin-polarised) to 18 s (5 atoms, 576 k-points, spin-polarised, light settings) on 4 vCPUs (Intel Xeon), summing to 1.8 min.", "r²SCAN single point, 2 runs (10 atoms, 288 k-points, spin-polarised, light settings): 7 to 9 s each on 16 vCPUs (Intel Xeon).", "r²SCAN relaxation (5 atoms, 648 k-points, 6 steps): 15 s on 4 vCPUs (Intel Xeon).", "r²SCAN relaxation (5 atoms, 1,536 k-points, 4 steps): 7 s on 16 vCPUs (Intel Xeon).", "r²SCAN single point with band energies (5 atoms, 847 k-points, bands at 375 k-points): 14 s on 4 vCPUs (Intel Xeon).", "r²SCAN single point with density of states (5 atoms, 320 k-points, 2,560-point k-mesh for the density of states): 10 s on 4 vCPUs (Intel Xeon).", "r²SCAN+SOC single point with density of states (5 atoms, 320 k-points, 2,560-point k-mesh for the density of states): 10 s on 16 vCPUs (Intel Xeon).", "Together these used 19 vCPU-minutes."]}}